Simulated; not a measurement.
{"defect": "a vacancy of O", "place": "3.5 Å from the electrode's outer plane at interface 1, in the amorphous Al₂O₃", "stack": "amorphous Al₂O₃ between Ru(0001) electrodes", "series": ["A vacancy of O, in a stack of amorphous Al₂O₃ between Ru(0001) electrodes, by its depth"], "model": "The clean cell has 215 atoms and an area of 95 Å², with sides of 9.8 and 9.8 Å. It repeats the electrode and the oxide with no vacuum, so it's a shorted capacitor with two interfaces, whose outer planes of metal are 18.9 Å apart. The electrode is 5 atomic planes of hcp Ru(0001). It has r²SCAN's lattice. The oxide has its exact formula, with no further oxygen for the electrode. So thin a glass lies partly in layers along the electrodes. The learned potential PET-MAD melted the oxide and cooled it over 19 ps to its bulk's density, with springs that kept the electrode whole and the layers from mixing. r²SCAN took the lowest of 3 such stacks, tried 14 local disturbances on it (none of the last round lowered it by over 0.06 eV), and relaxed its atoms and period. It is one model, and a real interface has many structures. A barrier comes from a straight line through the oxide's inner potentials, extended towards the metal, though in a glass they can bend. ", "method": "Plane-wave PAW DFT, with waves that fade out about a cutoff of 510 eV and end at 561, a shifted 2×2×1 k-mesh and 0.2 eV of Gaussian smearing, extrapolated to none. The meta-GGA r²SCAN and the screened hybrid HSE06 each relaxed all the atoms, and the meta-GGA LAK is a single point on r²SCAN's structures. Each functional's last run had a search for lower electronic states, and a free spin unless a note says otherwise. A hybrid gives the oxide the widest gap of these, and is the least suited to the metal. The learned potential PET-MAD relaxed 11 starts at this site. r²SCAN relaxed 3 of the resulting forms and the unrelaxed site, and then the lowest with its ions moved as for a higher and a lower charge. HSE06 began from r²SCAN's lowest, from any near rival of another charge, from the unrelaxed site, and with those moves if a level lay near the Fermi level. Before r²SCAN's lowest form was chosen, another learned potential relaxed 64 distortions of the best so far, and r²SCAN relaxed 2 of the new forms that it gave. The lattice is the clean stack's. Every formation energy includes r²SCAN's step to a 4×4×1 mesh, which is −0.03 eV. The oxide's band edges are its bulk's in the same functional, lined up by the potential at its inner atoms. A glass's lie in the tails of its bands. The cell is neutral, so any charge on the defect comes from the electrodes, whose Fermi level sets it. Every value is for this cell's 10.5 × 10¹³ defects per cm², with no correction to a lone defect. Inside the oxide that density favours smaller charges, lowers a positive defect's levels and raises a negative one's. No value has vibrations or temperature.", "known_errors": "Against 10 measured barriers for electrons, in stacks with stoichiometric interfaces, HSE06 was 1.34 eV off on average (42% of their size), mostly too low. That failed our check, as it did no better between like cases than predicting no change. Against 8 measured barriers for electrons, in stacks with oxidised interfaces, HSE06 was 0.80 eV off on average (25% of their size), mostly too low. That failed our check, as it did no better between like cases than predicting no change. A defect's shift of the barrier had the measured sign in 9 of 9 cases in HSE06, as a median over sites, though 7 of those medians were under 0.1 eV. No formation energy or size of a shift was checked. Where this model's barriers differ from a real gate's, a defect inside the oxide can take another charge there, and its energy differs by about its charge times that. In r²SCAN, doubling the cell's area (at one k-point) lowered the formation energies of charged defects inside the oxide by 0.07 to 0.21 eV in HfO₂ (four cases, averaging 3.5% of their mean size) and by 0.4 to 0.5 eV in SiO₂ (three, 23%). It moved two in amorphous Al₂O₃ by −0.1 and +0.7 eV, the second of which had rebuilt the small cell's glass, and two at an interface by up to 0.06 eV. A harder search, from other random starts, agreed within 0.02 eV in 22 of 23 sampled cases, and lowered one O vacancy in a glass by 1.4 eV (23%). Both used only PET-MAD. Further starts from another learned potential lowered 5 of 50 cases by over 0.1 eV, by a median of 0.4 eV (19%) and up to 4.8, and the method says whether this case had those. No search annealed, so a lower form can still be missed, above all in a glass.", "notes": ["In HSE06 and r²SCAN the bonding also changed over 5 Å from the defect (Ru74–Al211, Ru75–Al211 and Al174–O191), which is particular to this model, and the bands' shifts include that dipole. Atoms there moved by up to 1.0 Å, so in another cell the energy could differ by half an eV or more.", "With a free spin HSE06 makes a false magnet of this electrode (0.30 μB on its average atom), so its values here have no spin.", "In LAK the spins of far atoms differ from the clean stack's, which adds noise to that energy."], "conventions": "A formation energy exchanges atoms with O₂ molecules. Edges and peaks count from the Fermi level, and the near atoms' places from the defect, with z rising through the oxide from interface 1 to 2. The barrier runs from the Fermi level to the oxide's conduction edge, and HSE06's is for its own relaxed stack. The bands' shift fades towards a far electrode because the two are shorted. The barrier's shift follows that of the bands back to the nearer interface, and a positive one raises the electrode's effective work function. A peak is one in the density of Kohn–Sham states on the oxide's atoms near the defect, between −5 and +2.8 eV, and isn't a charge transition level. An orbital of both spins that lay wholly on those atoms would count as two states. The energy of moving this site's O atom elsewhere is the vacancy's formation energy plus that of the O in its new place, in a separate cell with r²SCAN's structure, so the two don't interact. A negative scavenging energy means that the electrode's interior would take it. An O that is added at the interface often takes another's site and pushes that one along it or into the oxide, so its energy depends on this model's structure.", "the_site_in_the_clean_stack_in_r²SCAN": [{"atom": "O139", "bonds_angstrom": ["Al 1.74", "Al 1.84", "Al 1.85"], "bader_charge": -1.74}], "formation_energy_eV": {"HSE06": 4.85, "LAK": 5.45, "r²SCAN": 5.3}, "scavenging_energies_eV": {"between the electrode's inner atoms": {"HSE06": 5.94, "LAK": 6.47, "r²SCAN": 6.24}}, "moving_its_O_to_the_nearer_interface_eV": {"HSE06": 1.82, "r²SCAN": 2.18}, "shift_of_that_barrier_eV": {"HSE06": -0.17, "LAK": -0.21, "r²SCAN": -0.21}, "agreement_of_the_functionals": {"formation_energy": "the same sign in all, with a spread of 0.60 eV, or 12% of its mean size", "shift_of_the_barrier": "the same sign in all, with a spread of 0.04 eV, or 20% of its mean size"}, "relaxed_structure": {"HSE06": {"bonds_angstrom": {"Al79": {"O208": 1.79, "O128": 1.79, "O166": 1.81, "O148": 1.82, "O106": 2.12}, "Al150": {"O181": 1.72, "O201": 1.78, "Ru64": 2.42, "Ru63": 2.59, "Ru67": 2.91}, "Al88": {"O181": 1.75, "O99": 1.79, "O93": 1.85, "O117": 1.89, "O195": 1.95}}, "distances_across_the_vacancy_angstrom": {"Al150–Al88": {"now": 3.11, "clean": 2.68}, "Al79–Al150": {"now": 4.94, "clean": 3.19}, "Al79–Al88": {"now": 4.84, "clean": 3.2}}, "new_bonds_between_host_atoms_angstrom": {"Ru63–Al150": 2.59, "Ru63–Al211": 3.06, "Ru68–O197": 2.26, "Ru74–Al211": 2.58, "Al79–O106": 2.12, "Al79–O148": 1.82, "Al88–O195": 1.95, "Al150–O201": 1.78, "Al163–O201": 1.76}, "broken_bonds_angstrom": {"Ru75–O201": 3.17, "O148–Al211": 2.98, "Al150–O197": 3.31, "O161–Al163": 2.6, "Al163–O181": 3.16, "Al174–O191": 2.54}, "largest_move_of_a_host_atom_angstrom": {"within 5 Å": 1.51, "beyond": 0.96}, "near_atoms_angstrom": {"O181": [1.18, -1.09, -0.2], "Al88": [1.52, -0.59, 1.44], "O99": [0.58, 0.3, 2.69], "O117": [0.48, -2.11, 1.86], "Al150": [2.21, -0.99, -1.56], "O208": [-2.13, -0.55, 1.94], "Al207": [0.51, -2.95, 0.25], "O93": [2.54, 0.96, 1.45], "O166": [-2.59, 1.66, 0.3], "O197": [-0.54, -2.8, -1.21], "Al79": [-3.22, -0.01, 0.61], "O128": [-3.03, -0.89, -0.94], "Al82": [-1.11, 0.25, 3.1], "Al137": [-2.2, -2.49, -0.84], "Ru67": [0.32, -0.13, -3.59], "O86": [-1.57, 2.0, 2.97], "Al196": [1.86, 1.47, 3.14], "O201": [3.72, -1.34, -0.68], "O195": [2.94, -1.63, 2.26], "Ru63": [2.88, 0.5, -3.57], "O148": [-4.38, -1.22, 1.31], "Ru64": [2.12, -2.1, -3.71], "O106": [4.9, 1.03, -0.23]}}, "r²SCAN": {"bonds_angstrom": {"Al79": {"O208": 1.79, "O128": 1.8, "O166": 1.81, "O148": 1.83, "O106": 2.1}, "Al150": {"O181": 1.72, "O201": 1.79, "Ru64": 2.43, "Ru63": 2.55, "Ru67": 2.88}, "Al88": {"O181": 1.75, "O99": 1.78, "O93": 1.85, "O117": 1.89, "O195": 1.95}}, "distances_across_the_vacancy_angstrom": {"Al150–Al88": {"now": 3.09, "clean": 2.67}, "Al79–Al88": {"now": 4.84, "clean": 3.19}, "Al79–Al150": {"now": 4.93, "clean": 3.2}}, "new_bonds_between_host_atoms_angstrom": {"Ru63–Al150": 2.55, "Ru63–Al211": 3.03, "Ru68–O197": 2.24, "Ru74–Al211": 2.57, "Ru75–Al211": 2.48, "Al79–O106": 2.1, "Al79–O148": 1.83, "Al88–O195": 1.95, "Al150–O201": 1.79, "Al163–O201": 1.77}, "broken_bonds_angstrom": {"O148–Al211": 2.96, "Al150–O197": 3.34, "O161–Al163": 2.54, "Al163–O181": 3.18, "Al174–O191": 2.54}, "largest_move_of_a_host_atom_angstrom": {"within 5 Å": 1.58, "beyond": 0.97}}}, "other_minima_without_the_electronic_search": {"HSE06": [{"eV_higher": 1.42}], "r²SCAN": [{"eV_higher": 0.4}, {"eV_higher": 0.56}, {"eV_higher": 1.19}]}, "electrons": {"HSE06": {"those_edges_as_the_layer_of_defects_shifts_them_eV": {"valence": -3.06, "conduction": 2.38}, "peaks_that_it_adds_in_that_gap": "none found", "bader_electrons_gained_by_the_electrode": 1.16, "bader_charges": {"Al79": 2.57, "Al150": 2.23, "Al88": 2.57}, "their_changes_from_the_clean_stack": {"Al79": 0.0, "Al150": -0.04, "Al88": -0.01}, "shift_of_the_oxide's_bands_eV_by_distance_from_that_interface": {"5 Å": 0.11, "8 Å": -0.06, "10 Å": -0.1, "13 Å": -0.07, "15 Å": -0.03}}, "LAK": {"those_edges_as_the_layer_of_defects_shifts_them_eV": {"valence": -2.4, "conduction": 2.08}, "peaks_that_it_adds_in_that_gap": "none found", "bader_electrons_gained_by_the_electrode": 1.17, "bader_charges": {"Al79": 2.59, "Al150": 2.27, "Al88": 2.59}, "their_changes_from_the_clean_stack": {"Al79": 0.0, "Al150": -0.03, "Al88": -0.01}, "spin_on_the_near_atoms_muB": 0.01, "shift_of_the_oxide's_bands_eV_by_distance_from_that_interface": {"5 Å": 0.07, "8 Å": -0.13, "10 Å": -0.12, "13 Å": -0.07, "15 Å": -0.03}}, "r²SCAN": {"those_edges_as_the_layer_of_defects_shifts_them_eV": {"valence": -2.3, "conduction": 2.08}, "peaks_that_it_adds_in_that_gap": "none found", "bader_electrons_gained_by_the_electrode": 1.15, "bader_charges": {"Al79": 2.58, "Al150": 2.26, "Al88": 2.58}, "their_changes_from_the_clean_stack": {"Al79": 0.0, "Al150": -0.04, "Al88": -0.01}, "spin_on_the_near_atoms_muB": 0.0, "shift_of_the_oxide's_bands_eV_by_distance_from_that_interface": {"5 Å": 0.06, "8 Å": -0.13, "10 Å": -0.12, "13 Å": -0.07, "15 Å": -0.03}}}, "run_times": ["search of the defect's forms with the learned potential PET-MAD, 3 runs (214 to 216 atoms): 182 to 510 s each on 16 vCPUs (AMD EPYC).", "relaxation with r²SCAN, 25 runs (214 to 216 atoms): 51 to 680 s each on 16 vCPUs (AMD EPYC, Intel Xeon).", "single point with r²SCAN, 8 runs (214 to 216 atoms): 232 to 992 s each on 16 vCPUs (AMD EPYC, Intel Xeon).", "relaxations with a learned potential, and not DFT, 3 runs (214 to 216 atoms): 6 to 10 s each on one shared H100.", "single point with HSE06, 4 runs (215 to 216 atoms): 44 to 897 s each on one H200.", "single point with HSE06, 2 runs (214 to 215 atoms): 46 s each on one H100.", "relaxation with HSE06 (215 atoms): 26 s on one H100.", "relaxation with HSE06, 3 runs (214 to 215 atoms): 25 to 33 s each on one H200.", "single point with LAK, 4 runs (214 to 216 atoms): 1,353 to 2,752 s each on 16 vCPUs (AMD EPYC).", "survey of an interstitial's places with the learned potential PET-MAD, 2 runs (216 atoms): 105 to 112 s each on 16 vCPUs (AMD EPYC).", "single point with PBEsol, 3 runs (215 to 216 atoms): 260 to 665 s each on 16 vCPUs (AMD EPYC)."]}